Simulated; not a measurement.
{"formula": "CdS", "space_group": "P6_3mc", "property": "a dopant's or impurity's charge states, levels and formation energy", "of": {"defect": "K on Cd's site"}, "series": ["Guests on Cd's site in CdS (P6_3mc)", "K on Cd's site in different crystals"], "results": {"r²SCAN+rVV10": {"method": {"name": "r²SCAN+rVV10 supercell at one k-point, searched from several starting structures in PBEsol, corrected for its size, and set against HSE06's band edges, with the energies of the states that are stable or nearly so from a larger supercell of 96 atoms", "program": "VASP 6.6.1 for the supercells and the alignment of the band edges, and our DFT code for the host's permittivities, gap in HSE06 and competing phases, with our own scripts for the search, the relaxations and the size correction", "known_error": "As it's run here, 23 levels of single acceptors were 0.20 eV from measured ones on average, or 48% of their mean depth, and mostly too deep. It gave no value for 1 more, which may be the harder ones. The tests of the method as it's run here weren't blind: the calculation, and our rules for which values count, were refined after results on those cases had been seen, though nothing was fitted to them. With earlier builds and no larger supercell, a blind test missed our pass mark on 15 acceptors, whose depths were 0.20 eV from measured ones on average (75% of the mean depth), and mostly too large. Localised holes have come out as much as 0.8 eV too deep, which for Zn in Ga₂O₃ was 108% of the measured depth. Formation energies were checked only for 8 interstitial 3d metals in Si, and were 0.43 eV (16%) from measured ones on average, and mostly too low.", "formation_energies": "They are VASP's, all shifted by under 0.01 eV, which is our DFT code's difference from it on single points at a charge of −1, each with its own elements. That is because VASP's PAW files here are lighter."}, "values": {"host_band_gap_in_HSE06_eV": 2.23, "stable_charges": [1, 0, -1], "further_charges_may_be_stable": true, "transition_levels": [{"charges": "+1/0", "above_valence_band_eV": null, "below_conduction_band_eV": null}, {"charges": "0/-1", "rests_on": "the carrier's orbital in the distorted cell without it, which avoids self-interaction", "above_valence_band_eV": 0.65, "below_conduction_band_eV": 1.58, "kind": "hole localised at the defect"}], "formation_energy_with_fermi_level_at_valence_band_top_eV": {"+1": 0.96, "0": 1.17, "-1": 1.82}, "formation_energy_with_fermi_level_in_mid_gap_eV": 0.71, "growth_for_these_energies": {"chemical_potentials_from_elements_at_0_K_eV": {"K": 0.0, "Cd": 0.0}}, "unpaired_electrons": {"+1": 0, "0": 1, "-1": 0}, "capture_of_a_carrier": {"charge_before": 0, "captures": "electron", "zero_phonon_line_eV": 1.58, "relaxation_energy_eV": 0.37, "mean_phonon_energy_meV": 22, "huang_rhys_factor": 17.0, "classical_barrier_to_nonradiative_capture_eV": 0.98, "emission_peak_if_radiative_eV": 1.21, "emission_width_at_300_K_eV": 0.34}}, "bader_charges": {"method": "Bader's partition of r²SCAN+rVV10's density in our DFT code, on VASP's structures and spins, in units of e. They are usually much smaller than formal charges.", "by_the_cell's_charge": {"+1": {"guest": 0.78, "atom_that_it_replaces": 0.94, "nearest_neighbours": [{"element": "Cd", "count": 2, "mean_charge": 0.89, "in_the_perfect_crystal": 0.94}, {"element": "S", "count": 5, "mean_charge": -0.87, "in_the_perfect_crystal": -0.94}]}, "−1": {"guest": 0.79, "atom_that_it_replaces": 0.94, "nearest_neighbours": [{"element": "S", "count": 4, "mean_charge": -1.02, "in_the_perfect_crystal": -0.94}]}}}, "second_code": {"method": "Our DFT code repeated the stable states in r²SCAN+rVV10 as single points on VASP's structures and spins, with its own PAW files and its own energies of the elements. It then searched each for a lower electronic state, with the spin free and the atoms held. The structures, the band edges, any change in a larger supercell and any hydrogen-like estimate are taken from the first calculation, so those aren't checked. For a localised carrier only the closed shell at its structure was repeated, since its energy is taken from that.", "levels_above_valence_band": {"(0/−1)": {"VASP_eV": 0.65, "dft_eV": 0.64, "difference_as_percent_of_the_gap": -0.7}}, "formation_energy_from_the_elements_in_mid_gap": {"VASP_eV": 0.71, "dft_eV": 0.71, "difference_as_percent": 0.0}, "search_by_charge": {"+1": "It found no state more than 0.05 eV lower.", "−1": "It found no state more than 0.05 eV lower."}}}, "HSE06": {"method": {"name": "HSE06 supercell at one k-point, with the atoms relaxed from where r²SCAN+rVV10 left them after a search in PBEsol, and corrected for its size, with r²SCAN+rVV10's changes of energy in a larger supercell of 96 atoms", "program": "Our DFT code, after the semilocal runs in VASP 6.6.1, with our own scripts for the search, the relaxations and the size correction", "known_error": "As it's run here, 22 levels of single acceptors were 0.12 eV from measured ones on average, or 29% of their mean depth. It gave no value for 2 more, which may be the harder ones. The tests of the method as it's run here weren't blind: the calculation, and our rules for which values count, were refined after results on those cases had been seen, though nothing was fitted to them. It usually binds a localised hole less deeply than the study in r²SCAN does."}, "values": {"host_band_gap_eV": 2.23, "stable_charges": null, "transition_levels": [{"charges": "+1/-1", "above_valence_band_eV": null, "below_conduction_band_eV": null}]}, "second_code": {"method": "For a random sample, VASP repeated this study in HSE06 with its own PAW files, from the same structures of r²SCAN's, which it relaxed. It shares the host's gap, the step from the supercell's k-point to the valence-band top, the permittivity and r²SCAN's changes in a larger supercell. It tried only the spins that r²SCAN had, and made no search for a lower state.", "result": "Neither code has a settled deep level."}}, "DD-RSH-CAM": {"method": {"name": "DD-RSH-CAM supercell at one k-point, with the atoms relaxed from where r²SCAN+rVV10 left them after a search in PBEsol, and corrected for its size, with r²SCAN+rVV10's changes of energy in a larger supercell of 96 atoms", "program": "Our DFT code, after the semilocal runs in VASP 6.6.1, with our own scripts for the search, the relaxations and the size correction", "known_error": "As it's run here, 20 levels of single acceptors were 0.53 eV from measured ones on average, or 122% of their mean depth, and mostly too deep. We count that as a miss. It gave no value for 4 more, which may be the harder ones. The tests of the method as it's run here weren't blind: the calculation, and our rules for which values count, were refined after results on those cases had been seen, though nothing was fitted to them. Localised holes have come out over 1 eV too deep, which for Li in MgO is over 150% of the measured depth."}, "values": {"host_band_gap_eV": 2.81, "further_charges_may_be_stable": true, "transition_levels": [{"charges": "+2/+1", "below_conduction_band_eV": 2.51}, {"charges": "+1/-1", "above_valence_band_eV": 0.83, "below_conduction_band_eV": 1.98}]}, "second_code": {"method": "For a random sample, VASP repeated this study in DD-RSH-CAM with its own PAW files, from the same structures of r²SCAN's, which it relaxed. It shares the host's gap, the step from the supercell's k-point to the valence-band top, the permittivity and r²SCAN's changes in a larger supercell. It tried only the spins that r²SCAN had, and made no search for a lower state.", "levels_above_valence_band": {"(+2/+1)": {"difference_as_percent_of_the_gap": 0.9}, "(+1/−1)": {"dft_eV": 0.83, "VASP_eV": 0.84}}}}}, "formation_energy_from_the_elements_in_mid_gap": {"about": "The guest comes from its element at 0 K, and any atom that it replaces returns to its own, so no compound limits their chemical potentials. The Fermi level is in the middle of HSE06's gap, and each method has its own lowest charge there. The elements have r²SCAN's structures and magnetic orders in each method, but for weak moments and moves worth under 0.05 eV, and any change that r²SCAN found in a larger supercell is added in each. Unless it's noted otherwise, the r²SCAN and rev-vdW-DF2 values are VASP's, shifted by our DFT code's difference from it on single points in r²SCAN. The HSE06 value comes from the same code and supercells as its levels, with no dispersion forces. The rev-vdW-DF2 value comes from single points in VASP on r²SCAN's structures and spins, at each charge within 0.5 eV of the lowest in r²SCAN. HSE06's and rev-vdW-DF2's formation energies haven't been checked against measurements.", "r²SCAN+rVV10": {"program": "VASP, shifted towards our DFT code", "charge": -1, "energy_eV": 0.71}, "HSE06": {"no_value": "It isn't settled in this method."}, "rev-vdW-DF2": {"program": "VASP, shifted towards our DFT code", "charge": -1, "energy_eV": 0.69}, "agreement": {"on_the_sign": "they agree", "spread_eV": 0.02, "spread_as_percent_of_the_mean_size": 3}}, "explaining_quantities": {"about": "These are for the first supercell, and the charges that came out stable, except those whose energy is only an estimate. Each functional relaxes from the last one's structure, and stops once it's predicted to gain under 8 meV more (16 in r²SCAN, after its first step), so distances may be a few hundredths of an Å off its own minimum, or still the last one's. One k-point can split bonds that should be equal, by as much as 6% for a soft centre in a narrow gap, and so a splitting of that size doesn't show a real distortion. A guest's move off its site may be false too. Orbitals are Kohn–Sham ones at the supercell's one k-point, which misses the band edges, and count from that functional's own valence-band top with no correction for the cell's charge, so they aren't transition levels. The nearest atoms needn't all be bonded.", "host_band_edges_on_r²SCAN+rVV10's_structure_with_the_mean_potentials_aligned": {"r²SCAN+rVV10": {"valence_band_top_eV": 0.0, "conduction_band_bottom_eV": 1.6}, "HSE06": {"valence_band_top_eV": -0.38, "conduction_band_bottom_eV": 1.85}}, "host_static_permittivity_in_r²SCAN_principal_values": [8.5, 8.5, 9.1], "r²SCAN+rVV10": {"moments_and_shares": "within VASP's atomic spheres", "nearest_atoms_of_the_replaced_atom_Å": {"S": [2.53, 2.53, 2.53, 2.54]}, "by_charge": {"+1": {"nearest_atoms_Å": {"S": [2.85, 2.89, 2.9, 3.17, 3.26, 3.51], "Cd": [3.23, 3.24, 3.53]}, "guest_off_its_site_Å": 1.93, "largest_move_of_a_host_atom_Å": 1.2, "the_cell's_moment_μB": 0, "highest_filled_orbital": {"eV": 0.06, "percent_on_the_guest": 3}, "lowest_empty_orbital": {"eV": 2.31, "percent_on_the_guest": 0}}, "0": {"nearest_atoms_Å": {"S": [2.86, 2.87, 2.9, 2.9]}, "guest_off_its_site_Å": 0.53, "largest_move_of_a_host_atom_Å": 0.83, "percent_of_the_trapped_carrier_on_the_guest": 6}, "-1": {"no_atom_moved_in_this_functional": true, "nearest_atoms_Å": {"S": [2.88, 2.88, 2.88, 2.9]}, "guest_off_its_site_Å": 0.23, "largest_move_of_a_host_atom_Å": 0.51, "the_cell's_moment_μB": 0, "highest_filled_orbital": {"eV": 0.0, "percent_on_the_guest": 2}, "lowest_empty_orbital": {"eV": 2.63, "percent_on_the_guest": 1}}}}, "HSE06": {"moments_and_shares": "Hirshfeld's and Voronoi's, in our DFT code", "nearest_atoms_of_the_replaced_atom_Å": {"S": [2.53, 2.53, 2.53, 2.54]}, "by_charge": {"+1": {"is_settled": false, "nearest_atoms_Å": {"S": [2.87, 2.91, 2.93, 3.18, 3.29, 3.51], "Cd": [3.23, 3.25, 3.52]}, "guest_off_its_site_Å": 1.92, "largest_move_of_a_host_atom_Å": 1.21, "the_cell's_moment_μB": 0, "highest_filled_orbital": {"eV": 0.05, "percent_on_the_guest": 2}, "lowest_empty_orbital": {"eV": 3.03, "percent_on_the_guest": 1}}, "-1": {"is_settled": false, "nearest_atoms_Å": {"S": [2.87, 2.87, 2.88, 2.89]}, "guest_off_its_site_Å": 0.21, "largest_move_of_a_host_atom_Å": 0.5, "the_cell's_moment_μB": 0, "highest_filled_orbital": {"eV": -0.04, "percent_on_the_guest": 2}, "lowest_empty_orbital": {"eV": 3.27, "percent_on_the_guest": 1}}}}, "DD-RSH-CAM": {"moments_and_shares": "Hirshfeld's and Voronoi's, in our DFT code", "nearest_atoms_of_the_replaced_atom_Å": {"S": [2.53, 2.53, 2.53, 2.54]}, "by_charge": {"+2": {"nearest_atoms_Å": {"S": [2.88, 2.91, 2.98, 3.21, 3.26], "Cd": [3.23, 3.32, 3.54]}, "guest_off_its_site_Å": 1.87, "largest_move_of_a_host_atom_Å": 1.47, "moment_on_the_guest_μB": 0.02, "highest_filled_orbital": {"eV": -0.12}, "lowest_empty_orbital": {"eV": 1.6, "percent_on_the_guest": 3}}, "+1": {"nearest_atoms_Å": {"S": [2.85, 2.9, 2.92, 3.17, 3.28, 3.51], "Cd": [3.23, 3.25, 3.52]}, "guest_off_its_site_Å": 1.92, "largest_move_of_a_host_atom_Å": 1.21, "the_cell's_moment_μB": 0, "highest_filled_orbital": {"eV": 0.09}, "lowest_empty_orbital": {"eV": 3.63}}, "-1": {"nearest_atoms_Å": {"S": [2.86, 2.86, 2.87, 2.88]}, "guest_off_its_site_Å": 0.21, "largest_move_of_a_host_atom_Å": 0.48, "the_cell's_moment_μB": 0, "highest_filled_orbital": {"eV": -0.04}, "lowest_empty_orbital": {"eV": 3.9}}}}}, "structure": {"host": {"relaxed_in": "r²SCAN+rVV10", "relaxed_by": "our DFT code", "cell": {"a": 4.144, "c": 6.736}, "sites": [["Cd", "2b", "1/3", "2/3", 0], ["S", "2b", "1/3", "2/3", 0.3768]], "starting_structure": "a measured one from the Crystallography Open Database"}, "defect_in_r²SCAN+rVV10": {"supercell_vectors_Å": [[8.287, 0.0, -6.736], [-4.144, 7.177, -6.736], [4.144, 7.177, 6.736]], "the_16_nearest_atoms_from_the_guest_by_charge_Å": {"+1": [["S", -1.76, -0.61, 2.15], ["S", -1.73, 1.83, -1.42], ["S", -0.75, -2.24, -1.68], ["S", 2.36, -0.73, 1.98], ["Cd", 0.23, 3.16, -0.61], ["Cd", 3.21, -0.27, -0.31], ["S", 2.36, 1.81, -1.34], ["S", 0.35, 2.91, 1.93], ["Cd", 0.21, -1.9, 2.97], ["S", -2.8, -1.93, -1.45], ["Cd", -1.72, 1.76, 2.9], ["Cd", 2.39, 1.69, 2.84], ["Cd", 0.15, -4.42, -0.57], ["Cd", 0.1, -1.9, -4.09], ["S", 0.31, -4.19, 1.93], ["Cd", -1.76, 1.85, -3.89]], "0": [["S", -2.43, -1.26, -0.83], ["S", 2.63, -0.96, -0.65], ["S", 0.29, 2.82, -0.6], ["S", 0.32, 0.33, 2.87], ["S", 0.31, 0.33, -3.81], ["Cd", -1.84, -0.89, -3.35], ["Cd", -1.8, -3.48, 0.37], ["Cd", 2.47, -0.87, -3.12], ["Cd", -4.06, 0.43, 0.25], ["Cd", 2.48, -3.26, 0.23], ["Cd", -1.73, -0.79, 3.7], ["Cd", 0.31, 2.81, -3.08], ["Cd", -1.71, 3.97, 0.28], ["Cd", 2.37, -0.85, 3.63], ["S", 0.33, -4.39, -0.57], ["Cd", 0.32, 2.7, 3.57]], "-1": [["S", -2.41, -1.22, -1.0], ["S", 2.46, -1.15, -0.97], ["S", 0.04, 2.75, -0.88], ["S", 0.07, 0.24, 2.89], ["Cd", -2.06, -3.42, 0.08], ["Cd", 2.17, -3.41, -0.03], ["Cd", -2.03, -0.99, -3.44], ["Cd", -2.02, -0.95, 3.48], ["S", 0.08, 0.24, -4.13], ["Cd", -4.15, 0.21, -0.03], ["Cd", 2.15, -0.98, 3.45], ["Cd", 2.2, -0.98, -3.42], ["Cd", 4.23, 0.21, 0.08], ["Cd", -1.98, 3.8, 0.07], ["Cd", 0.06, 2.68, -3.36], ["Cd", 2.1, 3.82, -0.05]]}}}, "notes": {"on all the methods": ["Charges from +2 to −1 were calculated, in a supercell of 48 atoms whose images lie 10.7 Å apart. There, at one mean-value k-point, away from Γ, VASP relaxed 55 defect structures with PBEsol, and then, with r²SCAN+rVV10, the best at each charge that the defect held. A relaxation stops, often at its first step in the second functional, once it is predicted to gain under 4 meV more in the first or 8 meV in the second (16 after its first step), and that gain is counted. One that runs out of steps may have up to 50 meV left. The size correction (after Kumagai and Oba) uses a static permittivity of 8.5 to 9.1 by axis. Of the structures in PBEsol, 28 began from random distortions, at charges of +2, +1 and −1, and 24 of these came to no usable end. Where PBEsol left other forms near the best there, the lowest few were relaxed in r²SCAN+rVV10 too. Last, three in PBEsol began from the best structure of a nearby charge, which led to a lower state at a charge of +1. That stage, with its finds carried to nearby charges, lowered the first supercell's own state by 0.13 eV at +1. Since the first supercell's size can decide between close structures, three more of them, at charges of +1 and −1, were relaxed in r²SCAN+rVV10 in a larger one too. No clearly lower state came of that.", "This K has no valence electron left to give once the defect's charge is −1, so at +1 the further holes are on the host's atoms.", "Only the nearest neighbours are listed, so longer bonds may be left out.", "Every value leaves out spin–orbit coupling, which in r²SCAN+rVV10 hardly changes the host's gap.", "The host was relaxed with its symmetry kept. On a coarser k-mesh that both codes took, VASP's gap with the supercell's PAW files differs from our DFT code's in HSE06 by −0.007 eV (−0.3%), and in DD-RSH-CAM by +0.011 eV (+0.4%).", "DD-RSH-CAM's share of exact exchange comes from the electronic permittivity in r²SCAN, and wasn't made self-consistent. Fitted to the screening in the random-phase approximation on r²SCAN's bands, its inverse range is 1.25 Å⁻¹.", "The search can still miss a lower structure. In 91 settled defects of a random sample, twelve further random starting structures at each charge that they held lowered the least energy at some Fermi level by over 0.1 eV in 11, in r²SCAN's first supercell. The median of those falls was 0.4 eV (17% of the gap), and the largest 1.9 eV. Counting unstable charges too, 27 of 424 states fell by over 0.1 eV. This record's values include no such further random structures.", "At a charge of +1, the search's last stage replaced its earlier state, for a gain of under 0.5 eV. That earlier state could still be the lower in a larger supercell or a hybrid.", "To scale any error here, 0.1 eV is 4.5% of this crystal's gap in HSE06. The tests and other runs of ours that the methods' notes cite mostly used earlier builds of the programs."], "on r²SCAN+rVV10": ["Aligned by the mean electrostatic potential, HSE06's valence-band top lies 0.38 eV below r²SCAN+rVV10's, and its conduction-band bottom 0.26 eV above r²SCAN+rVV10's, whose gap is 1.60 eV with the supercell's settings. Unless it is said below, a deep level stays put while those edges move, so its depth changes by that edge's shift.", "With r²SCAN+rVV10, VASP also relaxed the states that are stable or nearly so in a larger supercell, of 96 atoms whose images lie 13.5 Å apart, and corrected them likewise. That changed their energies by +0.01 eV at +1, −0.02 eV at 0 with the hole trapped and −0.01 eV at −1. The results include those changes, while the structures and the relaxation that follows a capture are the first cell's. Any other charge takes the change of the nearest one that was repeated without a trapped carrier. Counting from the valence-band top, the first cell alone gave (+1/0) unsettled at 0.25 eV; (0/−1) at 0.63 eV.", "The level (+1/0) isn't settled, since if the localised hole comes out too deep, it comes out too near the valence band. The crossing (+1/−1) doesn't depend on that, and lies 0.43 eV above the valence-band top. At the level (0/−1) the hole is localised on a single S (one with 3 Cd and 1 K neighbours). Its energy is taken from the orbital that it empties, in the distorted cell with that orbital filled, since r²SCAN would spread it out, and moves with the valence-band top from r²SCAN to HSE06.", "At a charge of −1, it has 4 S at 2.89 Å, where Cd had 4 S at 2.53 Å. At a charge of +1, it has 5 S at 2.85 to 3.26 Å and 2 Cd at 3.23 Å, where Cd had 4 S at 2.53 Å (of which 1 S is now 3.70 Å away), and lies 1.9 Å off the site, and 2 S atoms have moved 1.0 to 1.2 Å off their sites, and two S have formed a bond of 2.09 Å. At a charge of 0 the defect has the localised hole. 64% of its orbital is on one S, with 7% on another S nearby. The first S's 3 bonds to Cd, of 2.47 Å, lengthen by 0.13 Å, and its bond to K, of 2.88 Å, shortens by 0.01 Å. The S moves 0.19 Å relative to those neighbours.", "At a charge of 0 the defect can capture an electron from the conduction-band bottom, which frees 1.58 eV. The atoms then move, by 5.6 amu^½ Å in mass-weighted distance, and give 0.37 eV to phonons, so the emission peaks at 1.21 eV. Of that relaxation, 0.14 eV is the correction for the cell's size, mostly for the ions' polarisation beyond it. The motion and its forces are only those within the cell. By the forces that set off that motion, the phonons' mean energy is 22 meV, and so the Huang–Rhys factor is 17. That makes the band 0.21 eV wide at half its height in the cold, and 0.34 eV at 300 K. The two states' parabolas cross 0.98 eV up, which is the classical barrier to capture without light. Any error in HSE06's gap passes into these energies. Stiff modes rule the phonons' mean energy, so the Huang–Rhys factor is a lower bound. In our tests of an earlier version of this method in GaN, emission peaks were 0.15 to 0.9 eV too low, or 4 to 26% of its gap.", "The search stops at a charge of +2, though the defect may have more electrons to lose. So a level may be missing, and the formation energy too high where the Fermi level is low. Runs beyond it were made, but some didn't settle or moved atoms too far out for this cell.", "These further numbers aren't settled. A state at a charge of +2 isn't counted, since this method can't put a further, loosely held hole on the same footing as the trapped first one. If it is counted, then by r²SCAN+rVV10's own states, at +2, +1 and −1, without the trapped one, (+2/+1) lies 0.02 eV above the valence-band top.", "These numbers aren't settled, and are only for information. Counted from the valence-band top, the runs put the level (+1/0) at 0.21 eV.", "The supercell's shape and volume were held, and the strain around this K reaches its images, so the formation energies may be too high or too low.", "The charge 0 is stable by only 0.22 eV, which is within this method's error, so it may not be stable at all.", "The formation energies count from the elements at 0 K, and not from a real growth, since a compound that limits that is held out so that predictions can be checked on it. So they don't tell how readily the defect forms, and may be below zero."], "on HSE06": ["Our DFT code then relaxed the perfect cell and four of the defect's structures in HSE06, on the same lattice but without dispersion forces. The perfect cell's atoms hardly moved. The valence-band top and the gap of 2.23 eV are HSE06's by our DFT code for the crystal's own cell, whose atoms were relaxed likewise, but on a k-mesh and with its symmetry kept. That hardly changed the gap.", "At each structure's end our DFT code searched for a lower electronic state, with the net spin free. The atoms were held in that search, so it can miss a state that is lower only once they have moved. For the states that count it found none more than 0.03 eV lower.", "With r²SCAN+rVV10, VASP also relaxed the states that are stable or nearly so in a larger supercell, of 96 atoms whose images lie 13.5 Å apart, and corrected them likewise. That changed their energies by +0.01 eV at +1, −0.02 eV at 0 and −0.01 eV at −1. HSE06 wasn't run in that cell, and its energies at those charges are given the same changes. Any other charge takes the change of the nearest one that was repeated without a trapped carrier. Where its own hole is spread and not trapped, that state takes the change of the one without it.", "As the Fermi level rises through the gap, the defect's charge seems to go from +1 to −1. (+1/−1) isn't settled: at a charge of 0, the study in r²SCAN, with self-interaction taken out, traps its hole, and the hybrid binds it less than that study does, and by under 0.6 eV if at all, starting from a structure from that study. Whatever that state's energy, the charges +1 and −1 cross 0.47 eV above the valence-band top and 1.76 eV below the conduction-band bottom, so the acceptor level is at least that deep. The charge of +1 may not be stable at all, since the state at a charge of 0 may lie lower.", "Counting from the valence-band top, the study from r²SCAN+rVV10's energies, in the same gap, has (+1/0) unsettled at 0.21 eV; (0/−1) at 0.65 eV. That study's energy at a charge of 0 isn't plain r²SCAN's, whose self-interaction tends to spread a carrier. The trapped hole's energy is taken from its orbital, as calculated in the same structure without that carrier.", "At a charge of −1, it has 4 S at 2.88 Å, where Cd had 4 S at 2.53 Å. At a charge of +1, it has 5 S at 2.87 to 3.29 Å and 2 Cd at 3.23 to 3.25 Å, where Cd had 4 S at 2.53 Å (of which 1 S is now 3.75 Å away), and lies 1.9 Å off the site, and 2 S atoms have moved 1.0 to 1.2 Å off their sites, and two S have formed a bond of 2.09 Å.", "The defect's own relaxation in HSE06 gained 0.03 eV at +2, 0.02 eV at +1 and 0.01 eV at −1. With self-interaction taken out, the study in r²SCAN traps a hole 0.65 eV from the valence-band top, at a charge of 0. Methods can differ by half an eV or more on such a carrier, even on one structure.", "The search stops at a charge of +2, though the defect may have more electrons to lose. So a level may be missing where the Fermi level is low. Runs beyond it were made, but some didn't settle or moved atoms too far out for this cell.", "These further numbers aren't settled. A state at a charge of 0 isn't counted, since a carrier is bound less than in r²SCAN with its self-interaction taken out. If it is counted, then by HSE06's own states, at +2, +1, 0 and −1, the metastable (0/−1) lies 0.24 eV above the valence-band top. The energy of so spread a hole depends on the cell. At its one k-point, the perfect crystal's highest filled level lies 0.18 eV below the valence-band top, and the hole gains up to 0.11 eV by exchange with itself."], "on DD-RSH-CAM": ["Our DFT code then relaxed the perfect cell and four of the defect's structures in DD-RSH-CAM, on the same lattice but without dispersion forces. The perfect cell's atoms hardly moved. The valence-band top and the gap of 2.81 eV are DD-RSH-CAM's by our DFT code for the crystal's own cell, whose atoms were relaxed likewise, but on a k-mesh and with its symmetry kept. That hardly changed the gap. DD-RSH-CAM's share of exact exchange falls from 100% at short range to 18% at long range, which is the inverse of the crystal's electronic permittivity, and is half way between at 0.4 Å.", "At each structure's end our DFT code searched for a lower electronic state, with the net spin free. The atoms were held in that search, so it can miss a state that is lower only once they have moved. For the states that count it found none more than 0.03 eV lower.", "With r²SCAN+rVV10, VASP also relaxed the states that are stable or nearly so in a larger supercell, of 96 atoms whose images lie 13.5 Å apart, and corrected them likewise. That changed their energies by +0.01 eV at +1, −0.02 eV at 0 and −0.01 eV at −1. DD-RSH-CAM wasn't run in that cell, and its energies at those charges are given the same changes. Any other charge takes the change of the nearest one that was repeated without a trapped carrier. Where its own hole is spread and not trapped, that state takes the change of the one without it.", "As the Fermi level rises through the gap, the defect's charge goes from +2 to +1, then −1. (+2/+1) lies 0.30 eV above the valence-band top and 2.51 eV below the conduction-band bottom. (+1/−1) lies 0.83 eV above the valence-band top and 1.98 eV below the conduction-band bottom. It takes more than one electron at once (negative U), and there the charge 0 lies 0.22 eV higher.", "Counting from the valence-band top, the study from r²SCAN+rVV10's energies, in HSE06's gap of 2.2 eV, has (+1/0) unsettled at 0.21 eV; (0/−1) at 0.65 eV. That puts (0/−1) 1.58 eV below HSE06's conduction-band bottom. That study's energy at a charge of 0 isn't plain r²SCAN's, whose self-interaction tends to spread a carrier. The trapped hole's energy is taken from its orbital, as calculated in the same structure without that carrier.", "At a charge of −1, it has 4 S at 2.87 Å, where Cd had 4 S at 2.53 Å. At a charge of +1, it has 5 S at 2.85 to 3.28 Å and 2 Cd at 3.23 to 3.25 Å, where Cd had 4 S at 2.53 Å (of which 1 S is now 3.73 Å away), and lies 1.9 Å off the site, and 2 S atoms have moved 1.0 to 1.2 Å off their sites, and two S have formed a bond of 2.08 Å. At a charge of +2, with one unpaired electron and 82% of the atoms' spin on two S, it has 5 S at 2.88 to 3.26 Å and 2 Cd at 3.23 to 3.32 Å, where Cd had 4 S at 2.53 Å (of which 1 S is now 3.69 Å away), and lies 1.9 Å off the site, and 2 S atoms have moved 1.1 to 1.5 Å off their sites, and two S have formed a bond of 1.97 Å.", "The defect's own relaxation in DD-RSH-CAM gained 0.03 eV at +2, 0.02 eV at +1, 0.01 eV at 0 and 0.01 eV at −1. With self-interaction taken out, the study in r²SCAN traps a hole 0.65 eV from the valence-band top, at a charge of 0. Methods can differ by half an eV or more on such a carrier, even on one structure.", "The following capture's numbers are only for information, and aren't settled, since one of its two states isn't counted as stable. At a charge of 0 the defect can capture an electron from the conduction-band bottom, which frees 2.20 eV. The atoms then move, by 5.6 amu^½ Å in mass-weighted distance, and give 0.44 eV to phonons, so the emission peaks at 1.76 eV. Of that relaxation, 0.11 eV is the correction for the cell's size, mostly for the ions' polarisation beyond it. The motion and its forces are only those within the cell. By the forces that set off that motion, the phonons' mean energy is 22 meV, and so the Huang–Rhys factor is 20. That makes the band 0.23 eV wide at half its height in the cold, and 0.37 eV at 300 K. The two states' parabolas cross 1.8 eV up, which is the classical barrier to capture without light. Any error in DD-RSH-CAM's gap passes into these energies. This capture is at the level (0/−1), 0.61 eV above the valence-band top and 2.20 eV below the conduction-band bottom. That isn't among the levels above, since the state at a charge of 0 misses being stable by 0.22 eV where it comes nearest. In that state, with one unpaired electron and 71% of the atoms' spin on one S, it has 4 S at 2.86 to 2.91 Å, where Cd had 4 S at 2.53 Å, and lies 0.5 Å off the site, and one S atom has moved 0.8 Å away from the defect's site.", "The search stops at a charge of +2, though the defect may have more electrons to lose. So a level may be missing where the Fermi level is low. Runs beyond it were made, but some didn't settle or moved atoms too far out for this cell.", "The search can miss holes that are trapped on separate anions, and the hybrid was given a further start for them only where its notes say so, on one choice of atoms. So a state with several holes may lie lower than any here, by some tenths of an eV or more, which would move or add levels on the valence band's side."]}, "run_times": ["HSE06 single point, with a search for lower states, in our DFT code (48 atoms): 164 s on 8 vCPUs (AMD EPYC).", "HSE06 relaxation, with a search for lower states, in our DFT code, 5 runs (48 atoms): 53 to 708 s each on 8 vCPUs (AMD EPYC, Intel Xeon).", "HSE06 band edges of the host in our DFT code (4 atoms): 5 s on 16 vCPUs (AMD EPYC).", "HSE06 relaxation of the host's own cell in our DFT code (4 atoms): 7 s on 8 vCPUs (AMD EPYC).", "DD-RSH-CAM single point, with a search for lower states, in our DFT code, 2 runs (48 atoms): 106 to 169 s each on 8 vCPUs (AMD EPYC, Intel Xeon).", "DD-RSH-CAM relaxation, with a search for lower states, in our DFT code, 5 runs (48 atoms): 79 to 942 s each on 8 vCPUs (AMD EPYC, Intel Xeon).", "DD-RSH-CAM band edges of the host in our DFT code (4 atoms): 6 s on 16 vCPUs (AMD EPYC).", "DD-RSH-CAM relaxation of the host's own cell in our DFT code (4 atoms): 24 s on 8 vCPUs (Intel Xeon).", "HSE06 single point of a reference in our DFT code, 2 runs (1 to 2 atoms): 9 to 17 s each on 8 vCPUs (AMD EPYC).", "r²SCAN+rVV10 single point, with a search for lower states, in our DFT code, 4 runs (48 atoms): 30 to 107 s each on 8 vCPUs (AMD EPYC, Intel Xeon).", "r²SCAN+rVV10 single point of a reference in our DFT code, 2 runs (1 to 2 atoms): 4 s each on 8 vCPUs (AMD EPYC)."]}